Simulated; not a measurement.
{"formula": "TiV4Mo", "space_group": "F-43m", "property": "Bader charges", "method": {"name": "r²SCAN, with Bader's analysis of the density", "program": "our DFT code", "known_error": "In our tests on over 100 crystals, our DFT code's and VASP's mean charges of an element differed by 0.01 e in the median, and by about 0.3 e at most, in perchlorates, where our DFT code's match a calculation with all the electrons."}, "notes": ["A Bader charge is not an oxidation state: in a salt it's usually smaller, and in an alloy it also counts how the atoms share the space.", "Our own script averages the atoms' charges, and gives any maximum of the density on a bond between two like atoms of a non-metal or metalloid to those atoms.", "Electrons between the atoms, as in an electride, count as an atom's unless the density has a maximum there."], "values": {"mean_charges_e": {"Ti": 1.26, "V": -0.12, "Mo": -0.78}, "mean_basin_volumes_Å3": {"Ti": 10.8, "V": 13.6, "Mo": 20.9}}, "structure": {"cell": {"a": 7.009}, "sites": [["Ti", "4a", 0, 0, 0], ["V", "16e", 0.6253, 0.6253, 0.6253], ["Mo", "4c", 0.25, 0.25, 0.25]], "relaxed_in": "r²SCAN", "starting_structure": "a calculated one from the Alexandria database"}, "ground_state": {"method": "r²SCAN", "program": "our DFT code", "energy_above_hull_meV_per_atom": 56, "magnetic_order": "none"}, "run_times": {"this_property": ["Our DFT code, r²SCAN single point with Bader charges (6 atoms, 1,024 k-points): 14 s on 4 vCPUs (AMD EPYC)."]}}